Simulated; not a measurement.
{"formula": "LiOsWO6", "space_group": "P4_2nm", "property": "band gap", "method": {"name": "HSE06, without phonons or spin–orbit coupling", "program": "dft", "known_error": "In our one test on a magnet of a 4d or 5d metal HSE06's gap was about 2 eV wider than the measured one, and in 44 magnetic insulators of 3d metals it missed by 0.7 eV on average."}, "notes": ["Whether the gap is direct is judged in the zone of the magnetic cell, which is twice as large as the crystal's primitive cell and folds its bands.", "Spin–orbit coupling, which is left out, may change this gap.", "The remaining notes are on the crystal's structure and ground state.", "The magnetic orders were compared without spin–orbit coupling, which is strong on Os, and can change which is lowest.", "r²SCAN can choose the wrong magnetic order, or give one to a crystal that really has none."], "structure": {"cell": {"a": 4.692, "c": 8.881}, "sites": [["Li", "2a", 0, 0, 0], ["Os", "2a", 0, 0, 0.3262], ["W", "2a", 0, 0, 0.6696], ["O", "4c", 0.1832, 0.1832, 0.498], ["O", "4c", 0.2097, 0.2097, 0.1772], ["O", "4c", 0.208, 0.208, 0.8133]], "relaxed_in": "r²SCAN", "starting_structure": "a calculated one from the Alexandria database"}, "values": {"band_gap_eV": 1.86, "gap_type": "indirect", "least_direct_gap_eV": 2.07, "band_gap_with_spin_orbit_eV": null}, "ground_state": {"method": "r²SCAN", "program": "dft", "energy_above_hull_meV_per_atom": 38, "band_gap_eV": 0.8, "band_gap_with_spin_orbit_eV": 0.71, "magnetic_order": "antiferromagnetic"}, "notes_on_the_results": {"notes": ["HSE06 with spin–orbit coupling isn't set up here for magnets. The change that the coupling makes in r²SCAN would leave a gap of 1.77 eV, but what it does to this partly filled shell there needn't hold in HSE06."]}, "run_times": {"this_property": ["HSE06 single point with band energies (36 atoms, 32 k-points, bands at 4 k-points, spin-polarised): 86 s on 16 vCPUs (Intel Xeon)."]}}